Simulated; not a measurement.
{"formula": "MgMn5Pd6", "space_group": "Cmmm", "property": "relaxed structure and formation energy", "method": {"name": "r²SCAN", "program": "dft", "known_error": "On magnetic metals in our tests, it missed measured formation enthalpies by 0.08 eV per atom and volumes by 2% on average. Its competing phases and elements may have used any of our builds. Put on one zero, their energies agreed within 0.13 meV per atom in nine of ten, but about one magnetic run in fifty ended in another state."}, "notes": ["The hull is built from a list of measured and predicted phases of these elements, in the same method. Most of those were relaxed by a learned potential and then loosely by DFT, which in a few left the potential's cell as it was.", "In our tests the cohesive energies of 22 transition metals missed by 0.4 eV per atom on average, and a compound carries its elements' errors in proportion.", "The states at the Fermi level are averaged over about 0.1 eV.", "A label such as Mn1 counts that element's sites, in the structure's order.", "The formation energy is relative to hcp Mg, antiferromagnetic δ-Mn (lower in r²SCAN than its usual form) and fcc Pd (ferromagnetic in r²SCAN, unlike the real metal; the moments lower that metal by about 10 meV per Pd atom).", "Our list of phases has no other structure of this formula, so none was compared.", "r²SCAN can give a metal moments that are too large, or that the real one lacks, and can choose the wrong order.", "r²SCAN's large moments on Mn made several metals' volumes over 5% too large in our tests."], "structure": {"cell": {"a": 4.084, "b": 12.269, "c": 7.133}, "sites": [["Mg", "2a", 0, 0, 0], ["Mn", "2d", 0, 0, 0.5], ["Mn", "4i", 0, 0.329, 0], ["Mn", "4j", 0, 0.3342, 0.5], ["Pd", "4l", 0, 0.5, 0.2495], ["Pd", "8n", 0, 0.1674, 0.2518]], "relaxed_in": "r²SCAN", "before_relaxation": {"source": "a calculated one from the Alexandria database", "space_group": "P2/m", "cell": {"a": 4.374, "b": 6.42, "c": 6.81, "beta": 106.02}, "sites": [["Mg", "1a", 0, 0, 0], ["Mn", "1b", 0, 0.5, 0], ["Mn", "2m", 0.3333, 0, 0.6672], ["Mn", "2n", 0.3325, 0.5, 0.6667], ["Pd", "2j", 0.5, 0.2547, 0], ["Pd", "4o", 0.1688, 0.2512, 0.3363]]}}, "values": {"formation_energy_eV_per_atom": -0.558, "energy_above_hull_meV_per_atom": 15, "cohesive_energy_eV_per_atom": 4.1, "band_gap_eV": 0.0, "states_at_fermi_level_per_eV_per_atom": 0.15, "unenhanced_sommerfeld_coefficient_mJ_per_K2_per_mol_of_atoms": 0.36, "density_g_per_cm3": 8.71, "volume_Å3_per_atom": 14.89, "magnetic_order": "antiferromagnetic", "kind_of_order_is_decided_in_this_method": true, "net_moment_μB_per_formula_unit": 0.0, "dimensions_of_bonding": 3, "is_polar": false, "nearest_neighbours_Å": {"Mn–Pd": 2.68, "Mg–Pd": 2.71}, "neighbours": {"Mg": "8 Pd (4 at 2.71 and 4 at 2.73 Å) and 4 Mn at 2.93 Å [cuboctahedron]", "Mn1": "8 Pd at 2.71 Å and 4 Mn at 2.88 Å [cuboctahedron]", "Mn2": "8 Pd (2 at 2.68, 4 at 2.72 and 2 at 2.75 Å), 2 Mn at 2.82 Å and 2 Mg at 2.93 Å [cuboctahedron]", "Mn3": "8 Pd (4 at 2.70 and 4 at 2.71 Å) and 4 Mn (2 at 2.88 and 2 at 2.90 Å) [cuboctahedron]", "Pd1": "6 Mn (4 at 2.71 and 2 at 2.75 Å), 2 Mg at 2.71 Å and 4 Pd at 2.90 Å [cuboctahedron]", "Pd2": "7 Mn at 2.68 to 2.72 Å, 1 Mg at 2.73 Å and 4 Pd (2 at 2.88 and 2 at 2.90 Å) [cuboctahedron]"}, "lowest_mixture_of_other_formulas": [{"formula": "MnPd", "space_group": "P4/mmm", "share_of_atoms": 0.833, "formation_energy_eV_per_atom": -0.544, "structure_is_from": "the Materials Project"}, {"formula": "MgPd", "space_group": "Pm-3m", "share_of_atoms": 0.167, "formation_energy_eV_per_atom": -0.717, "structure_is_from": "the Materials Project"}], "energy_above_that_mixture_meV_per_atom": 15}, "notes_on_the_results": {"notes": ["DFT reaches this structure both by itself and after a learned potential has taken the relaxation's first steps. No distortion of lower symmetry was looked for, except any that an order of spins or orbitals brings, so the crystal may be unstable against one.", "The crystal's relaxation began in space group P2/m with 12 atoms in the primitive cell, and ended within 0.03 Å of the higher symmetry of space group Cmmm."]}, "run_times": {"relaxation_and_ground_state": ["The learned potential PET-OMat, first guess at the structure, which DFT may not use (12 atoms): 15 s on 4 vCPUs (AMD EPYC).", "r²SCAN single point, 3 runs (spin-polarised): from 28 s (12 atoms, 48 k-points) to 44 s (24 atoms, 24 k-points) on 4 vCPUs (Intel Xeon), summing to 1.7 min.", "r²SCAN single point, 95 runs (spin-polarised): from 11 s (12 atoms, 240 k-points, light settings) to 2.0 min (24 atoms, 240 k-points) on 16 vCPUs (Intel Xeon), summing to 53 min.", "r²SCAN relaxation, 19 runs (spin-polarised): from 34 s (12 atoms, 72 k-points, 7 steps) to 2.5 min (24 atoms, 252 k-points, 5 steps) on 16 vCPUs (Intel Xeon), summing to 25 min.", "r²SCAN single point with band energies (24 atoms, 240 k-points, bands at 120 k-points, spin-polarised): 2.4 min on 16 vCPUs (Intel Xeon).", "Together these used 22 vCPU-hours."]}}